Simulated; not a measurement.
{"formula": "InRuO4", "space_group": "P2/c", "property": "magnetic ordering temperature, exchange couplings and magnons", "method": {"name": "r²SCAN linear response, with a classical Monte Carlo", "program": "The DFT code and UppASD 6.0.2"}, "notes": ["These values belong to the calculated collinear order, which may well not be the real one, and another order would have others.", "The spins are turned slightly, with all the electrons free to relax, and the energy is mapped on E = −Σ J e·e over pairs of unit vectors, so a positive J favours parallel spins.", "The model leaves out anisotropy, which can hold a collinear order against a small gain.", "The Curie–Weiss temperature is much rougher than an ordering temperature, and can have the wrong sign where couplings compete.", "A coupling's neighbours are the number of such pairs that an atom of its first site has, on average.", "With the same couplings, quantum spins S would have mean-field and Curie–Weiss temperatures (S + 1)/S times as large as these classical ones.", "An element's sites are numbered as they come in the structure.", "The remaining notes are on the crystal's structure and ground state.", "r²SCAN can choose the wrong magnetic order, or give one to a crystal that really has none."], "caution": "Some of these results are doubtful; see the notes after them.", "structure": {"cell": {"a": 4.688, "b": 5.74, "c": 5.197, "beta": 92.83}, "sites": [["In", "2e", 0, 0.1725, 0.25], ["Ru", "2f", 0.5, 0.6535, 0.25], ["O", "4g", 0.2465, 0.1241, 0.6017], ["O", "4g", 0.2838, 0.3986, 0.0581]], "relaxed_in": "r²SCAN", "starting_structure": "a calculated one from the Open Quantum Materials Database"}, "values": {"neel_temperature_K": null, "mean_field_temperature_K": null, "curie_weiss_temperature_K": -411, "model_keeps_the_order": false, "magnon_bandwidth_meV": null, "mean_spins_with_what_they_induce_μB": {"Ru": 2.79}, "chief_couplings": [{"pair": "Ru–Ru", "distance_Å": 3.14, "neighbours": 2, "spins": "opposed", "J_meV": -25.8}, {"pair": "Ru–Ru", "distance_Å": 4.69, "neighbours": 2, "spins": "parallel", "J_meV": -3.2}, {"pair": "Ru–Ru", "distance_Å": 4.75, "neighbours": 2, "spins": "opposed", "J_meV": -5.1}, {"pair": "Ru–Ru", "distance_Å": 5.2, "neighbours": 2, "spins": "parallel", "J_meV": -9.3}, {"pair": "Ru–Ru", "distance_Å": 5.53, "neighbours": 2, "spins": "opposed", "J_meV": -3.1}, {"pair": "Ru–Ru", "distance_Å": 5.74, "neighbours": 2, "spins": "parallel", "J_meV": -2.0}, {"pair": "Ru–Ru", "distance_Å": 5.74, "neighbours": 2, "spins": "opposed", "J_meV": -1.1}, {"pair": "Ru–Ru", "distance_Å": 6.58, "neighbours": 2, "spins": "opposed", "J_meV": -2.5}]}, "ground_state": {"method": "r²SCAN", "program": "dft", "energy_above_hull_meV_per_atom": 0, "magnetic_order": "antiferromagnetic"}, "notes_on_the_results": {"notes": ["In this calculation it is an insulator. The moment on O1 (0.24 μB) counts as induced, and not as a spin. Induced moments are by Hirshfeld's partitioning.", "All of one atom's couplings add up to: Ru +46.2 meV. In such a sum each counts as positive where it favours this order. The model fades them out between 7 and 14 Å, and each sum is of the faded ones, though the chief couplings are given whole. In the model, parallel spins lie 76 meV per spin above this order, with the structure held.", "Cooled in UppASD, the model ends in a spiral or canted state, 0.69 meV per spin below this order. That gain is 2.9% of the cooled state's energy. In that state the Ru–Ru pairs at 3.14 Å that are opposed in this order have a mean cosine of −0.81, and the Ru–Ru pairs at 5.20 Å that are parallel in this order have a mean cosine of +0.31.", "In a classical Monte Carlo (UppASD) the cooled state orders at 66 K, against 183 K in mean field. Since that state isn't the collinear order that was calculated, neither of its temperatures is given as a value. Couplings from small turns may not hold so far from the calculated order, so they suggest only that turning some spins would lower it.", "The response is on a k-mesh of 224 points, with a smearing of 0.05 eV.", "The remaining notes are on the crystal's structure and ground state.", "Without a U, the gap in r²SCAN of a compound with moments on an open d shell can be several times too narrow.", "The ground state leaves out spin–orbit coupling, which is strong on Ru, and can change or remove the moments, and with them the order and any gap."]}, "run_times": {"this_property": ["r²SCAN single point (12 atoms, 108 k-points, spin-polarised, light settings): 27 s on 4 vCPUs (AMD EPYC).", "r²SCAN single point with exchange couplings (12 atoms, 224 k-points, spin-polarised): 4.7 min on 16 vCPUs (Intel Xeon).", "UppASD, classical Heisenberg Monte Carlo temperature scan with the model's ground state (2 spins and 162 couplings per cell, supercells of some thousands of spins): 7.9 min on 2 vCPUs (AMD EPYC).", "Together these used 93 vCPU-minutes."]}}